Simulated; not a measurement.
{"formula": "La2Rh4SnAs3", "space_group": "P-4m2", "property": "Mössbauer parameters", "of": {"nucleus": "119Sn"}, "method": {"name": "r²SCAN", "program": "dft", "known_error": "In our tests its isomer shifts missed 27 measured ones by 0.12 mm/s on average, and its splittings were typically a quarter off, and too large for tin(II)."}, "notes": ["The parameters are for atoms at rest. Velocities are for the γ ray of 23.87 keV. The splitting has the sign of eQVzz, for the excited level's tabulated quadrupole moment Q of −132 mb (Stone, IAEA, INDC(NDS)-0833, 2021).", "The isomer shift is against CaSnO₃ or SnO₂, from the density at the nucleus by a straight line that is fitted to the measured shifts of 27 sites. How well it ranks similar crystals hasn't been tested.", "Spin–orbit coupling is left out, which can move the gradients at and beside Sn. In our tests it moved some heavy elements' by next to nothing, and Bi's in Bi₂Se₃ by over half."], "structure": {"cell": {"a": 4.273, "c": 10.553}, "sites": [["La", "2g", 0, 0.5, 0.2422], ["Rh", "1a", 0, 0, 0], ["Rh", "1b", 0.5, 0.5, 0], ["Rh", "2g", 0, 0.5, 0.6399], ["Sn", "1c", 0.5, 0.5, 0.5], ["As", "1d", 0, 0, 0.5], ["As", "2g", 0, 0.5, 0.8695]], "relaxed_in": "r²SCAN", "starting_structure": "a calculated one from the Alexandria database"}, "values": {"sites": {"Sn": {"isomer_shift_mm_per_s": 1.84, "quadrupole_splitting_mm_per_s": 1.53, "Vzz_1e21_V_per_m2": -18.4, "asymmetry": 0, "Vzz_axis": "along c"}}}, "ground_state": {"method": "r²SCAN", "program": "dft", "energy_above_hull_meV_per_atom": 72, "magnetic_order": "none"}, "notes_on_the_results": {"notes": ["By Löwdin's projections, Sn's valence shell holds 1.35 s and 2.62 p electrons, of which the p orbital along the axis of Vzz holds 1.03 electrons, and the two across it 0.80 each on average. These counts move charge from anions to cations, so they compare only between sites with like neighbours, and to about 0.03 electron. In our tests such counts followed large changes of a gradient, but not always those of about 10%. In a few test crystals an s electron was worth about +3.6 mm/s of shift, and a p electron −0.4."]}, "run_times": {"this_property": ["r²SCAN single point with electric field gradients (10 atoms, 2,000 k-points): 26 s on 16 vCPUs (AMD EPYC).", "r²SCAN single point with electric field gradients (10 atoms, 968 k-points): 56 s on 4 vCPUs (AMD EPYC).", "r²SCAN single point (10 atoms, 432 k-points): 44 s on 4 vCPUs (AMD EPYC).", "Together these used 14 vCPU-minutes."]}}